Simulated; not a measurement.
{"material": "CrSi on 3C-SiC(001)", "family": "contacts to silicon carbide", "design": {"semiconductor": "3C-SiC", "face": "(001)", "contact": "CrSi"}, "name": "CrSi on 3C-SiC(001)", "semiconductor": "3C-SiC", "semiconductor_face": "(001)", "contact": "CrSi", "contact_structure": "FeSi type", "contact_space_group": "P2_13", "spin": "collinear, started from parallel moments", "terminating_element": null, "segregated_element": null, "method": "Periodic cells of alternating semiconductor and contact, each with two interfaces and its own orientation of the contact, which takes the strain. The learned potential PET-MAD chose each cell's endings and arrangement. Our DFT code then relaxed all but the semiconductor's middle in r²SCAN (PAW, 480 eV). A barrier joins r²SCAN's Fermi level to the bulk's HSE06 band edges through the electrostatic potential in that middle, with spin–orbit coupling in the valence edge. It and the interface energy are means of the cell's two interfaces. The interface energy is against the bulk semiconductor and the strained contact, whose strain energy is r²SCAN's, at the chemical potentials given, which are in the middle of any range that is left free, and against the pure element for any added atoms. What any stress in that crystal adds to their difference is taken out. The comparison with measurements doesn't test that strain energy. The interface energy with no reservoir has each cell at the potentials that favour it least, of those that the two crystals allow. A relaxation has settled once its forces are under 0.12 eV/Å and the next step promises under 0.03 eV, or once they are under 0.35 eV/Å and two steps have gained under 0.03 eV.", "check_against_measurements": {"summary": "This method failed its comparison with measurements on such contacts. Against 8 published barriers of cleanly laid or reacted contacts on bare 6H-SiC, it was 0.39 eV off (root mean square), and 0.18 eV too high on average. Seven more, on oxygen-covered 3C-SiC, were 0.71 eV too low. Over all 15, the difference between two contacts was 0.51 eV off, which is worse than the 0.41 eV of predicting none, and had the right sign in only 12 of 23 pairs that differ by 0.2 eV or more. Most compounds, and interface energies, are unchecked. The calculated gaps are 0.11 to 0.14 eV under the measured ones in Hara's thesis (Kyoto University). So these values are this method's, and aren't known to be a real contact's.", "properties": {}}, "notes": ["every interface is clean and at 0 K; the search lets the outer 3 to 4 Å of each crystal mix, which for a reactive metal can take up most or all of the contact, as that may be only 11 Å thick", "the search is short and can miss the lowest arrangement, and the barriers have no image lowering or band bending", "the k-mesh is shifted to leave out the zone's centre, so states at a band's very edge aren't sampled; a negative barrier means that the Fermi level lies in the band, and its size is rough", "VASP supplied the band edges' small steps from the k-mesh to the true extrema, and the spin–orbit shift"], "electron_barrier_eV": 0.29, "hole_barrier_eV": 1.94, "hse06_band_gap_eV": 2.22, "interface_energy_J_per_m2": 1.94, "interface_energy_with_no_reservoir_J_per_m2": 2.18, "values_are": "means over the cells", "cells_without_a_result": 1, "barrier_standard_error_eV": 0.19, "barrier_standard_error_is": "from the 0.27 eV by which such a contact's cells usually scatter", "chemical_potentials_against_the_elements_eV": {"Si": -0.29, "C": -0.42, "Cr": -0.29}, "cells": [{"contact_face": "(100)", "contact_strains_percent": [-5.2, -5.2], "area_angstrom2": 37.9, "formula": "C36Cr28Si68", "electron_barrier_eV": 0.25, "hole_barrier_eV": 1.97, "interface_energy_J_per_m2": 1.86, "k_mesh": [4, 4, 1], "largest_force_eV_per_angstrom": 0.11, "relaxation_settled": true, "thickest_mixed_layer_angstrom": 0.0, "contact_atoms": 56, "contact_atoms_over_3.6_angstrom_from_the_semiconductors": 40, "structure_from_the_learned_potential": {"lattice_angstrom": [[6.157, 0.0, 0.0], [0.0, 6.157, 0.0], [1.178, -1.913, 38.476]], "species": ["Si", "Si", "Cr", "Cr", "Si", "Si", "Cr", "Cr", "Cr", "Cr", "Si", "Si", "Si", "Si", "Si", "Si", "C", "C", "C", "C", "Si", "Si", "Si", "Si", "C", "C", "C", "C", "Si", "Si", "Si", "Si", "C", "C", "C", "C", "Si", "Si", "Si", "Si", "C", "C", "C", "C", "Si", "Si", "Si", "Si", "C", "C", "C", "C", "Si", "Si", "Si", "Si", "C", "C", "C", "C", "Si", "Si", "Si", "Si", "C", "C", "C", "C", "Si", "Si", "Si", "Si", "C", "C", "C", "C", "Si", "Si", "Si", "Si", "C", "C", "C", "C", "Si", "Si", "Si", "Si", "Si", "Si", "Cr", "Cr", "Cr", "Cr", "Si", "Si", "Cr", "Cr", "Si", "Si", "Si", "Si", "Cr", "Cr", "Cr", "Cr", "Si", "Si", "Si", "Si", "Cr", "Cr", "Cr", "Cr", "Si", "Si", "Si", "Si", "Cr", "Cr", "Cr", "Cr", "Si", "Si", "Si", "Si", "Cr", "Cr", "Cr", "Cr", "Si", "Si"], "cartesian_positions_angstrom": [[2.057, 5.2, -14.567], [5.135, 2.121, -14.567], [5.896, 6.009, -14.479], [2.818, 2.931, -14.479], [4.042, 0.156, -13.161], [0.964, 3.234, -13.161], [4.841, 3.957, -13.111], [1.762, 0.878, -13.111], [5.876, 1.488, -12.29], [2.798, 4.567, -12.29], [3.435, 2.245, -12.068], [0.357, 5.323, -12.068], [4.459, 4.606, -10.473], [1.38, 1.528, -10.472], [4.817, 1.542, -10.242], [1.738, 4.62, -10.242], [1.525, 3.05, -9.274], [4.604, 6.128, -9.274], [4.624, 3.117, -9.255], [1.545, 0.038, -9.254], [3.079, 3.07, -8.178], [0.0, 6.149, -8.178], [0.001, 3.094, -8.169], [3.08, 0.015, -8.169], [3.071, 4.62, -7.09], [6.15, 1.541, -7.09], [3.084, 1.545, -7.079], [0.006, 4.624, -7.079], [1.537, 1.541, -5.993], [4.615, 4.62, -5.994], [1.542, 4.62, -5.987], [4.62, 1.542, -5.987], [1.539, 0.003, -4.901], [1.538, 3.08, -4.902], [4.617, 0.001, -4.902], [4.618, 3.082, -4.901], [3.079, 3.079, -3.81], [3.079, 0.0, -3.81], [6.157, 3.079, -3.81], [6.157, 0.0, -3.81], [3.079, 4.618, -2.721], [3.079, 1.539, -2.721], [6.157, 4.618, -2.721], [6.157, 1.539, -2.721], [4.618, 1.539, -1.633], [4.618, 4.618, -1.633], [1.539, 1.539, -1.633], [1.539, 4.618, -1.633], [4.618, 3.079, -0.544], [4.618, 0.0, -0.544], [1.539, 3.079, -0.544], [1.539, 0.0, -0.544], [0.0, 0.0, 0.544], [0.0, 3.079, 0.544], [3.079, 0.0, 0.544], [3.079, 3.079, 0.544], [0.0, 1.539, 1.633], [0.0, 4.618, 1.633], [3.079, 1.539, 1.633], [3.079, 4.618, 1.633], [1.539, 4.618, 2.721], [1.539, 1.539, 2.721], [4.618, 4.618, 2.721], [4.618, 1.539, 2.721], [1.539, 0.0, 3.81], [1.539, 3.079, 3.81], [4.618, 0.0, 3.81], [4.618, 3.079, 3.81], [3.079, 3.079, 4.902], [3.079, -0.005, 4.896], [6.157, 3.075, 4.896], [6.158, 0.0, 4.902], [6.156, 4.609, 5.988], [3.077, 1.531, 5.987], [3.081, 4.622, 5.999], [0.003, 1.544, 5.998], [1.529, 4.612, 7.078], [4.608, 1.534, 7.077], [4.631, 4.613, 7.088], [1.553, 1.534, 7.087], [4.584, 3.068, 8.163], [1.506, 6.146, 8.164], [1.572, 3.088, 8.184], [4.651, 0.01, 8.183], [3.08, 5.957, 9.15], [0.001, 2.878, 9.15], [3.096, 3.231, 9.383], [0.017, 0.152, 9.383], [2.39, 1.183, 10.976], [5.468, 4.262, 10.976], [3.14, 4.9, 11.2], [0.062, 1.822, 11.2], [0.678, 5.934, 12.014], [3.757, 2.855, 12.014], [1.398, 3.655, 12.075], [4.476, 0.576, 12.075], [1.69, 1.796, 13.389], [4.768, 4.874, 13.389], [2.507, 5.644, 13.48], [5.586, 2.566, 13.48], [0.143, 0.177, 14.405], [3.222, 3.256, 14.405], [0.901, 4.109, 14.514], [3.98, 1.03, 14.514], [6.121, 1.987, 15.771], [3.043, 5.065, 15.771], [5.249, 4.3, 15.847], [2.171, 1.222, 15.847], [1.489, 3.614, 16.808], [4.568, 0.535, 16.808], [3.791, 2.753, 16.866], [0.712, 5.832, 16.866], [1.676, 1.798, 18.152], [4.754, 4.876, 18.153], [5.613, 2.569, 18.205], [2.535, 5.647, 18.205], [0.144, 0.177, 19.176], [3.223, 3.256, 19.176], [0.913, 4.117, 19.233], [3.991, 1.039, 19.233], [6.115, 1.993, 20.516], [3.037, 5.071, 20.516], [5.253, 4.294, 20.577], [2.175, 1.216, 20.577], [1.484, 3.618, 21.537], [4.562, 0.539, 21.537], [3.796, 2.745, 21.614], [0.718, 5.824, 21.614], [1.692, 1.811, 22.871], [4.77, 4.889, 22.871], [5.616, 2.567, 22.972], [2.537, 5.646, 22.972]]}, "structure_relaxed_in_r2scan": {"lattice_angstrom": [[6.157, 0.0, 0.0], [0.0, 6.157, 0.0], [1.192, -1.854, 38.832]], "species": ["Si", "Si", "Cr", "Cr", "Si", "Si", "Cr", "Cr", "Cr", "Cr", "Si", "Si", "Si", "Si", "Si", "Si", "C", "C", "C", "C", "Si", "Si", "Si", "Si", "C", "C", "C", "C", "Si", "Si", "Si", "Si", "C", "C", "C", "C", "Si", "Si", "Si", "Si", "C", "C", "C", "C", "Si", "Si", "Si", "Si", "C", "C", "C", "C", "Si", "Si", "Si", "Si", "C", "C", "C", "C", "Si", "Si", "Si", "Si", "C", "C", "C", "C", "Si", "Si", "Si", "Si", "C", "C", "C", "C", "Si", "Si", "Si", "Si", "C", "C", "C", "C", "Si", "Si", "Si", "Si", "Si", "Si", "Cr", "Cr", "Cr", "Cr", "Si", "Si", "Cr", "Cr", "Si", "Si", "Si", "Si", "Cr", "Cr", "Cr", "Cr", "Si", "Si", "Si", "Si", "Cr", "Cr", "Cr", "Cr", "Si", "Si", "Si", "Si", "Cr", "Cr", "Cr", "Cr", "Si", "Si", "Si", "Si", "Cr", "Cr", "Cr", "Cr", "Si", "Si"], "cartesian_positions_angstrom": [[2.126, 5.075, -14.73], [5.204, 1.996, -14.73], [5.968, 5.936, -14.592], [2.89, 2.857, -14.592], [4.033, 0.069, -13.347], [0.954, 3.148, -13.347], [4.793, 3.8, -13.254], [1.715, 0.721, -13.253], [5.853, 1.413, -12.318], [2.774, 4.492, -12.318], [3.398, 2.089, -12.144], [0.32, 5.168, -12.144], [4.51, 4.606, -10.475], [1.431, 1.53, -10.474], [4.776, 1.537, -10.25], [1.697, 4.614, -10.251], [1.528, 3.043, -9.268], [4.608, 6.121, -9.272], [4.631, 3.11, -9.258], [1.551, 0.031, -9.262], [3.082, 3.071, -8.175], [0.002, 6.15, -8.178], [0.004, 3.088, -8.162], [3.083, 0.01, -8.168], [3.072, 4.619, -7.083], [6.152, 1.535, -7.08], [3.086, 1.541, -7.079], [0.008, 4.624, -7.078], [1.541, 1.542, -5.992], [4.618, 4.618, -5.993], [1.542, 4.617, -5.987], [4.619, 1.541, -5.987], [1.539, 0.002, -4.902], [1.539, 3.079, -4.898], [4.618, 0.0, -4.901], [4.618, 3.081, -4.899], [3.079, 3.079, -3.81], [3.079, 0.0, -3.81], [6.157, 3.079, -3.81], [6.157, 0.0, -3.81], [3.079, 4.618, -2.721], [3.079, 1.539, -2.721], [6.157, 4.618, -2.721], [6.157, 1.539, -2.721], [4.618, 1.539, -1.633], [4.618, 4.618, -1.633], [1.539, 1.539, -1.633], [1.539, 4.618, -1.633], [4.618, 3.079, -0.544], [4.618, 0.0, -0.544], [1.539, 3.079, -0.544], [1.539, 0.0, -0.544], [0.0, 0.0, 0.544], [0.0, 3.079, 0.544], [3.079, 0.0, 0.544], [3.079, 3.079, 0.544], [0.0, 1.539, 1.633], [0.0, 4.618, 1.633], [3.079, 1.539, 1.633], [3.079, 4.618, 1.633], [1.539, 4.618, 2.721], [1.539, 1.539, 2.721], [4.618, 4.618, 2.721], [4.618, 1.539, 2.721], [1.539, 0.0, 3.81], [1.539, 3.079, 3.81], [4.618, 0.0, 3.81], [4.618, 3.079, 3.81], [3.078, 3.079, 4.902], [3.078, -0.0, 4.896], [6.157, 3.079, 4.896], [6.157, -0.001, 4.902], [6.152, 4.61, 5.988], [3.074, 1.532, 5.986], [3.079, 4.626, 5.991], [0.001, 1.547, 5.988], [1.529, 4.614, 7.073], [4.608, 1.536, 7.072], [4.624, 4.616, 7.085], [1.545, 1.538, 7.084], [4.587, 3.066, 8.166], [1.508, 6.146, 8.166], [1.575, 3.09, 8.177], [4.653, 0.012, 8.177], [3.082, 5.997, 9.156], [0.004, 2.919, 9.156], [3.089, 3.189, 9.38], [0.011, 0.111, 9.38], [2.508, 1.217, 11.05], [5.587, 4.295, 11.05], [3.19, 4.921, 11.224], [0.111, 1.843, 11.224], [0.796, 5.979, 12.153], [3.874, 2.9, 12.153], [1.455, 3.664, 12.246], [4.533, 0.586, 12.246], [1.741, 1.735, 13.496], [4.819, 4.814, 13.496], [2.601, 5.577, 13.629], [5.679, 2.498, 13.629], [0.179, 0.112, 14.594], [3.258, 3.191, 14.594], [0.97, 4.081, 14.664], [4.048, 1.002, 14.664], [6.199, 1.959, 15.918], [3.12, 5.038, 15.918], [5.312, 4.261, 16.002], [2.234, 1.182, 16.002], [1.562, 3.582, 16.971], [4.64, 0.503, 16.971], [3.864, 2.703, 17.042], [0.786, 5.782, 17.042], [1.744, 1.748, 18.314], [4.823, 4.826, 18.314], [5.695, 2.519, 18.374], [2.617, 5.597, 18.374], [0.219, 0.122, 19.361], [3.298, 3.201, 19.361], [0.99, 4.073, 19.421], [4.069, 0.995, 19.421], [6.191, 1.955, 20.693], [3.113, 5.034, 20.693], [5.313, 4.256, 20.765], [2.234, 1.178, 20.765], [1.556, 3.586, 21.732], [4.635, 0.507, 21.732], [3.857, 2.699, 21.817], [0.778, 5.778, 21.817], [1.733, 1.773, 23.07], [4.812, 4.852, 23.07], [5.704, 2.566, 23.139], [2.626, 5.644, 23.139]]}}, {"contact_face": "(100)", "contact_strains_percent": [-5.2, -5.2], "area_angstrom2": 37.9, "formula": "C36Cr28Si68", "electron_barrier_eV": 0.32, "hole_barrier_eV": 1.9, "interface_energy_J_per_m2": 2.01, "k_mesh": [4, 4, 1], "largest_force_eV_per_angstrom": 0.065, "relaxation_settled": true, "thickest_mixed_layer_angstrom": 0.0, "contact_atoms": 56, "contact_atoms_over_3.6_angstrom_from_the_semiconductors": 40, "structure_from_the_learned_potential": {"lattice_angstrom": [[6.157, 0.0, 0.0], [0.0, 6.157, 0.0], [2.058, 0.988, 38.525]], "species": ["Si", "Si", "Cr", "Cr", "Si", "Si", "Cr", "Cr", "Cr", "Cr", "Si", "Si", "Si", "Si", "Si", "Si", "C", "C", "C", "C", "Si", "Si", "Si", "Si", "C", "C", "C", "C", "Si", "Si", "Si", "Si", "C", "C", "C", "C", "Si", "Si", "Si", "Si", "C", "C", "C", "C", "Si", "Si", "Si", "Si", "C", "C", "C", "C", "Si", "Si", "Si", "Si", "C", "C", "C", "C", "Si", "Si", "Si", "Si", "C", "C", "C", "C", "Si", "Si", "Si", "Si", "C", "C", "C", "C", "Si", "Si", "Si", "Si", "C", "C", "C", "C", "Si", "Si", "Si", "Si", "Si", "Si", "Cr", "Cr", "Cr", "Cr", "Si", "Si", "Cr", "Cr", "Si", "Si", "Si", "Si", "Cr", "Cr", "Cr", "Cr", "Si", "Si", "Si", "Si", "Cr", "Cr", "Cr", "Cr", "Si", "Si", "Si", "Si", "Cr", "Cr", "Cr", "Cr", "Si", "Si", "Si", "Si", "Cr", "Cr", "Cr", "Cr", "Si", "Si"], "cartesian_positions_angstrom": [[6.003, 1.075, -14.659], [2.925, 4.154, -14.659], [5.144, 4.947, -14.526], [2.066, 1.869, -14.526], [1.876, 0.051, -13.162], [4.954, 3.129, -13.162], [1.219, 3.907, -13.108], [4.297, 0.828, -13.108], [0.248, 1.554, -12.279], [3.326, 4.632, -12.279], [5.769, 5.35, -12.126], [2.69, 2.271, -12.126], [1.707, 4.597, -10.456], [4.786, 1.518, -10.455], [1.36, 1.546, -10.259], [4.438, 4.625, -10.259], [1.546, 6.131, -9.281], [4.626, 3.053, -9.281], [4.613, 0.033, -9.249], [1.534, 3.112, -9.251], [0.001, 6.15, -8.174], [3.079, 3.071, -8.176], [3.076, 0.014, -8.169], [6.155, 3.092, -8.17], [3.085, 4.619, -7.089], [0.006, 1.542, -7.088], [3.072, 1.544, -7.079], [6.15, 4.622, -7.08], [1.542, 4.62, -5.994], [4.62, 1.541, -5.992], [1.538, 1.542, -5.986], [4.616, 4.621, -5.987], [1.539, 0.001, -4.902], [1.539, 3.082, -4.901], [4.617, 0.003, -4.9], [4.618, 3.08, -4.902], [3.079, 3.079, -3.81], [3.079, 0.0, -3.81], [6.157, 3.079, -3.81], [6.157, 0.0, -3.81], [3.079, 4.618, -2.721], [3.079, 1.539, -2.721], [6.157, 4.618, -2.721], [6.157, 1.539, -2.721], [4.618, 1.539, -1.633], [4.618, 4.618, -1.633], [1.539, 1.539, -1.633], [1.539, 4.618, -1.633], [4.618, 3.079, -0.544], [4.618, 0.0, -0.544], [1.539, 3.079, -0.544], [1.539, 0.0, -0.544], [0.0, 0.0, 0.544], [0.0, 3.079, 0.544], [3.079, 0.0, 0.544], [3.079, 3.079, 0.544], [0.0, 1.539, 1.633], [0.0, 4.618, 1.633], [3.079, 1.539, 1.633], [3.079, 4.618, 1.633], [1.539, 4.618, 2.721], [1.539, 1.539, 2.721], [4.618, 4.618, 2.721], [4.618, 1.539, 2.721], [1.539, 0.0, 3.81], [1.539, 3.079, 3.81], [4.618, 0.0, 3.81], [4.618, 3.079, 3.81], [3.078, 3.079, 4.902], [3.079, -0.004, 4.897], [6.158, 3.074, 4.897], [6.156, 0.0, 4.902], [0.002, 4.609, 5.988], [3.081, 1.531, 5.988], [3.079, 4.622, 5.998], [6.157, 1.543, 5.998], [1.551, 1.532, 7.078], [4.629, 4.611, 7.078], [1.529, 4.614, 7.082], [4.608, 1.535, 7.082], [1.568, 3.069, 8.156], [4.647, 6.148, 8.156], [1.51, 0.002, 8.187], [4.588, 3.081, 8.187], [0.004, 2.893, 9.165], [3.082, 5.971, 9.165], [3.055, 3.24, 9.361], [6.134, 0.161, 9.361], [0.73, 4.221, 11.033], [3.809, 1.143, 11.033], [3.093, 4.858, 11.183], [0.015, 1.779, 11.184], [2.369, 2.748, 12.004], [5.447, 5.826, 12.004], [4.667, 3.404, 12.06], [1.589, 0.326, 12.06], [0.317, 3.584, 13.435], [3.395, 0.505, 13.435], [5.677, 1.369, 13.564], [2.599, 4.447, 13.564], [4.995, 5.123, 14.394], [1.916, 2.045, 14.394], [4.112, 2.823, 14.515], [1.033, 5.902, 14.515], [3.225, 4.973, 15.817], [0.147, 1.895, 15.817], [3.986, 1.019, 15.867], [0.907, 4.098, 15.867], [1.563, 0.303, 16.812], [4.641, 3.382, 16.812], [5.495, 5.682, 16.887], [2.416, 2.603, 16.887], [3.361, 0.53, 18.176], [0.283, 3.608, 18.176], [5.693, 1.362, 18.216], [2.615, 4.44, 18.216], [4.98, 5.152, 19.212], [1.902, 2.074, 19.212], [4.148, 2.82, 19.254], [1.069, 5.899, 19.254], [3.143, 4.954, 20.541], [0.064, 1.876, 20.541], [3.922, 1.019, 20.62], [0.843, 4.098, 20.62], [1.554, 0.363, 21.56], [4.633, 3.442, 21.56], [5.51, 5.755, 21.61], [2.432, 2.676, 21.61], [3.348, 0.486, 22.918], [0.269, 3.564, 22.918], [5.651, 1.369, 23.03], [2.572, 4.448, 23.03]]}, "structure_relaxed_in_r2scan": {"lattice_angstrom": [[6.157, 0.0, 0.0], [0.0, 6.157, 0.0], [2.059, 1.044, 38.728]], "species": ["Si", "Si", "Cr", "Cr", "Si", "Si", "Cr", "Cr", "Cr", "Cr", "Si", "Si", "Si", "Si", "Si", "Si", "C", "C", "C", "C", "Si", "Si", "Si", "Si", "C", "C", "C", "C", "Si", "Si", "Si", "Si", "C", "C", "C", "C", "Si", "Si", "Si", "Si", "C", "C", "C", "C", "Si", "Si", "Si", "Si", "C", "C", "C", "C", "Si", "Si", "Si", "Si", "C", "C", "C", "C", "Si", "Si", "Si", "Si", "C", "C", "C", "C", "Si", "Si", "Si", "Si", "C", "C", "C", "C", "Si", "Si", "Si", "Si", "C", "C", "C", "C", "Si", "Si", "Si", "Si", "Si", "Si", "Cr", "Cr", "Cr", "Cr", "Si", "Si", "Cr", "Cr", "Si", "Si", "Si", "Si", "Cr", "Cr", "Cr", "Cr", "Si", "Si", "Si", "Si", "Cr", "Cr", "Cr", "Cr", "Si", "Si", "Si", "Si", "Cr", "Cr", "Cr", "Cr", "Si", "Si", "Si", "Si", "Cr", "Cr", "Cr", "Cr", "Si", "Si"], "cartesian_positions_angstrom": [[5.91, 0.973, -14.709], [2.831, 4.052, -14.709], [5.05, 4.817, -14.54], [1.971, 1.739, -14.54], [1.727, -0.116, -13.226], [4.805, 2.963, -13.226], [1.054, 3.712, -13.227], [4.132, 0.634, -13.227], [0.238, 1.546, -12.301], [3.316, 4.625, -12.3], [5.777, 5.319, -12.156], [2.698, 2.24, -12.156], [1.656, 4.588, -10.47], [4.734, 1.511, -10.471], [1.376, 1.534, -10.277], [4.454, 4.612, -10.277], [1.547, 6.123, -9.289], [4.624, 3.044, -9.289], [4.606, 0.019, -9.262], [1.529, 3.097, -9.259], [-0.005, 6.143, -8.185], [3.075, 3.067, -8.182], [3.074, 0.005, -8.177], [6.151, 3.086, -8.177], [3.081, 4.615, -7.088], [0.004, 1.535, -7.093], [3.069, 1.536, -7.084], [6.148, 4.617, -7.082], [1.537, 4.614, -5.996], [4.617, 1.536, -6.0], [1.533, 1.538, -5.992], [4.613, 4.616, -5.99], [1.54, -0.003, -4.903], [1.539, 3.076, -4.9], [4.618, 0.0, -4.902], [4.619, 3.073, -4.903], [3.079, 3.079, -3.81], [3.079, 0.0, -3.81], [6.157, 3.079, -3.81], [6.157, 0.0, -3.81], [3.079, 4.618, -2.721], [3.079, 1.539, -2.721], [6.157, 4.618, -2.721], [6.157, 1.539, -2.721], [4.618, 1.539, -1.633], [4.618, 4.618, -1.633], [1.539, 1.539, -1.633], [1.539, 4.618, -1.633], [4.618, 3.079, -0.544], [4.618, 0.0, -0.544], [1.539, 3.079, -0.544], [1.539, 0.0, -0.544], [0.0, 0.0, 0.544], [0.0, 3.079, 0.544], [3.079, 0.0, 0.544], [3.079, 3.079, 0.544], [0.0, 1.539, 1.633], [0.0, 4.618, 1.633], [3.079, 1.539, 1.633], [3.079, 4.618, 1.633], [1.539, 4.618, 2.721], [1.539, 1.539, 2.721], [4.618, 4.618, 2.721], [4.618, 1.539, 2.721], [1.539, 0.0, 3.81], [1.539, 3.079, 3.81], [4.618, 0.0, 3.81], [4.618, 3.079, 3.81], [3.078, 3.078, 4.904], [3.08, -0.006, 4.9], [6.159, 3.073, 4.9], [6.156, -0.001, 4.904], [-0.0, 4.61, 5.99], [3.078, 1.531, 5.99], [3.077, 4.621, 5.998], [6.156, 1.542, 5.998], [1.548, 1.534, 7.084], [4.626, 4.612, 7.084], [1.529, 4.613, 7.09], [4.607, 1.534, 7.09], [1.56, 3.067, 8.167], [4.639, 6.146, 8.167], [1.506, 0.006, 8.195], [4.584, 3.085, 8.195], [-0.004, 2.918, 9.182], [3.075, 5.996, 9.182], [3.052, 3.197, 9.378], [6.13, 0.119, 9.378], [0.707, 4.243, 11.06], [3.786, 1.164, 11.06], [3.092, 4.862, 11.205], [0.013, 1.783, 11.205], [2.183, 2.602, 12.128], [5.261, 5.68, 12.128], [4.511, 3.275, 12.129], [1.432, 0.196, 12.129], [0.208, 3.519, 13.443], [3.287, 0.44, 13.443], [5.599, 1.3, 13.612], [2.52, 4.378, 13.612], [4.919, 5.059, 14.528], [1.84, 1.98, 14.528], [4.042, 2.77, 14.613], [0.964, 5.849, 14.613], [3.085, 4.908, 15.883], [0.006, 1.829, 15.883], [3.856, 0.951, 15.944], [0.777, 4.03, 15.944], [1.462, 0.274, 16.922], [4.54, 3.353, 16.922], [5.416, 5.661, 16.981], [2.338, 2.582, 16.981], [3.292, 0.458, 18.258], [0.213, 3.536, 18.258], [5.597, 1.33, 18.331], [2.519, 4.408, 18.331], [4.916, 5.091, 19.299], [1.838, 2.012, 19.299], [4.044, 2.786, 19.372], [0.966, 5.864, 19.372], [3.091, 4.91, 20.648], [0.012, 1.831, 20.648], [3.861, 0.955, 20.707], [0.782, 4.034, 20.707], [1.461, 0.271, 21.686], [4.54, 3.35, 21.686], [5.417, 5.658, 21.747], [2.338, 2.58, 21.747], [3.281, 0.459, 23.017], [0.202, 3.538, 23.017], [5.57, 1.336, 23.101], [2.491, 4.414, 23.101]]}}], "notes_on_the_results": {"notes": ["the search could add or remove atoms at the chemical potentials given, as if from a reservoir, and the interface energy includes what that gained; had the two crystals been their only source, with pure elements left over, the same cells would give 2.18 J/m², or less if those elements reacted in turn", "the learned potential has no spin; in r²SCAN the moments were started parallel, and some may have turned over; no other start was tried, though another order may lie lower, and the real crystal may be antiferromagnetic or nonmagnetic"]}, "run_times": ["structure search with the learned potential PET-MAD, 4 runs (132 to 174 atoms): 705 to 1,201 s each on 16 vCPUs (AMD EPYC, Intel Xeon).", "r²SCAN relaxation in our DFT code, 2 runs (132 atoms): 2,339 to 2,958 s each on 16 vCPUs (Intel Xeon).", "r²SCAN single point in our DFT code, 2 runs (132 atoms): 1,313 to 1,792 s each on 16 vCPUs (Intel Xeon).", "r²SCAN relaxation in our DFT code, with no result: 2,213 s on 16 vCPUs (Intel Xeon).", "r²SCAN relaxation of the bulk contact, strained and unstrained, in our DFT code, 2 runs (8 atoms): 1,218 to 1,228 s each on 4 vCPUs (Intel Xeon)."]}